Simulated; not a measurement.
{"formula": "LiTaSe3", "space_group": "C2", "property": "electric field gradients and quadrupole couplings", "method": {"name": "r²SCAN", "program": "dft", "known_error": "In our tests on 74 crystals, 83 quadrupole couplings of various elements lay typically 10% from the measured ones, and within 25% four times in five, though small ones can be far off."}, "notes": ["The gradients are for atoms at rest. Vzz is the tensor's principal value of largest size. A coupling is the size of eQVzz/h, for the isotope's tabulated quadrupole moment Q (Stone, IAEA, INDC(NDS)-0833, 2021). A site's number counts its element's sites in the structure's order.", "Spin–orbit coupling is left out, which can move the gradients at and beside Ta. In our tests it moved some heavy elements' by next to nothing, and Bi's in Bi₂Se₃ by over half."], "caution": "Some of these results are doubtful; see the notes after them.", "values": {"sites": {"Li1": {"Vzz_1e21_V_per_m2": -0.041, "asymmetry": 0.77, "Vzz_axis": "at 43° to its shortest bond (to Se)", "isotope": "7Li", "quadrupole_coupling_size_MHz": 0.039, "highest_NQR_line_MHz": 0.021}, "Li2": {"Vzz_1e21_V_per_m2": 0.029, "asymmetry": 0.91, "Vzz_axis": "along b", "isotope": "7Li", "quadrupole_coupling_size_MHz": 0.028, "highest_NQR_line_MHz": 0.016}, "Ta": {"Vzz_1e21_V_per_m2": -9.48, "asymmetry": 0.79, "isotope": "181Ta", "quadrupole_coupling_size_MHz": 727, "highest_NQR_line_MHz": 145}, "Se1": {"Vzz_1e21_V_per_m2": -4.71, "asymmetry": 0.55}, "Se2": {"Vzz_1e21_V_per_m2": 8.66, "asymmetry": 0.57}, "Se3": {"Vzz_1e21_V_per_m2": 7.43, "asymmetry": 0.61}}}, "structure": {"cell": {"a": 16.657, "b": 3.599, "c": 8.131, "beta": 105.45}, "sites": [["Li", "2a", 0, 0, 0], ["Li", "2b", 0, 0.0035, 0.5], ["Ta", "4c", 0.1495, 0.4739, 0.819], ["Se", "4c", -0.0001, 0.4974, 0.2486], ["Se", "4c", 0.1741, 0.9999, 0.6165], ["Se", "4c", 0.1719, 0.007, 0.0627]], "relaxed_in": "r²SCAN", "starting_structure": "a calculated one from the Alexandria database"}, "ground_state": {"method": "r²SCAN", "program": "dft", "energy_above_hull_meV_per_atom": 0, "magnetic_order": "none"}, "notes_on_the_results": {"notes": ["Where the asymmetry is near 1, Vzz's sign and axis say little.", "The remaining notes are on the crystal's structure and ground state.", "At its size, the gap in r²SCAN is typically 20 to 40% too narrow, by our tests, and can be under half the real one."]}, "run_times": {"this_property": ["r²SCAN single point with electric field gradients (10 atoms, 192 k-points): 55 s on 4 vCPUs (Intel Xeon)."]}}